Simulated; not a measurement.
{"formula": "MgPt3O8", "space_group": "R-3m", "property": "band gap", "method": {"name": "HSE06, without phonons or spin–orbit coupling, but for the values that name the coupling", "program": "dft", "known_error": "In our tests HSE06 closed several narrow gaps, of up to 0.3 eV, and an optical one of 0.75 eV. A zero can also be false where the real crystal has a lower symmetry."}, "notes": ["The calculation keeps the crystal's symmetry, so it could miss a gap that needs orbitals or charges to order, or atoms to pair.", "The change that spin–orbit coupling makes to the gap is from HSE06 made self-consistent with it.", "A gap that the coupling opens usually lies between inverted bands."], "caution": "The crystal's structure or ground state is in some doubt; see the notes after the results.", "values": {"band_gap_eV": 0.0, "band_gap_with_spin_orbit_eV": 0.08}, "structure": {"cell": {"a": 6.172, "c": 12.656}, "sites": [["Mg", "3a", 0, 0, 0], ["Pt", "9e", 0.5, 0, 0], ["O", "6c", 0, 0, 0.2558], ["O", "18h", 0.1576, 0.8424, 0.5924]], "relaxed_in": "r²SCAN+rVV10", "starting_structure": "a calculated one from the Alexandria database"}, "ground_state": {"method": "r²SCAN+rVV10", "program": "dft", "energy_above_hull_meV_per_atom": 155, "band_gap_eV": 0.0, "band_gap_with_spin_orbit_eV": 0.0, "magnetic_order": "none"}, "notes_on_the_results": {"notes": ["The bands touch, cross or nearly do, so any gap is under 0.05 eV.", "The band edges aren't followed once the gap has closed, so how far the bands overlap or have crossed is unknown.", "The remaining notes are on the crystal's structure and ground state.", "The ground state's bands, in r²SCAN+rVV10, touch or overlap only slightly, and that functional can close a real gap."]}, "run_times": {"this_property": ["HSE06 single point with band energies (12 atoms, 5×5×5 k-mesh, bands at 7 k-points): 32 s on 16 vCPUs (AMD EPYC).", "HSE06 single point (12 atoms, 5×5×5 k-mesh): 12 s on 16 vCPUs (AMD EPYC).", "HSE06+SOC single point with band energies, 3 runs (12 atoms, 5×5×5 k-mesh): from 3.3 min (bands at 8 k-points) to 4.2 min (bands at 7 k-points) on 16 vCPUs (AMD EPYC), summing to 11 min.", "Together these used 3.2 vCPU-hours."]}}